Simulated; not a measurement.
{"material": "amorphous SiO₂/largely crystalline HfO₂ with an oxide layer of Ho, at 3.6×10¹⁴ cations/cm²", "family": "thinner and thicker dipole layers between amorphous silica and largely crystalline hafnia", "design": {"dopant": "Ho", "codopant": null, "share": 50, "cations": 4}, "added_cations_1e14_per_cm2": {"Ho": 3.63}, "method": "Learned potentials made this structure. NEP89 quenched the two films, and PET-MAD relaxed them, and then, with every mass set to 25 u, melted the middle of the stack at 5000 K, held it at 3200 K for 4.5 ps, cooled it to 1400 K in 9 ps and then to 100 K, and relaxed it. r²SCAN in our DFT code at 500 eV (PAW, Γ point, dipole correction) then relaxed it for up to 12 steps, towards 0.12 eV/Å. Atoms tagged 0 stayed where the potentials put them, and those tagged 2 moved as one body. The undoped stacks' and crystalline oxides' values were calculated beforehand in our DFT code, with the same PAW files. A threshold shift is the vacuum step of a blank, which is the same stack with a layer of HfO₂, less this stack's. The learned potential is poor for open 4f shells, so it melted Y in place of Ho, and only the DFT relaxation tells the two apart. There Ho is trivalent, with its 4f electrons held in the core, so their levels are left out of the gap. The blank's layer has as many cations as this one. What HSE06 adds to the blank is taken from a blank with eight. No cell was tested for whether bonds still join the silica to the hafnia.", "check_against_measurements": "At this dose the method failed its check. With La, Al and Y, mean shifts from the blank were 0.165 V off, where predicting no shift gives 0.166, though the three came out in the measured order. From the stack with no layer, which wasn't the check's zero, they were 0.05 V off. The measured values were interpolated or scaled from other doses, and the other elements and quantities are unchecked at this one. No measured shift was compared for Ho.", "limits": "There is no silicon channel, gate metal or fixed charge, and the layer was put at the interface by hand. The potentials have no explicit long-range electrostatics. PET-MAD's energies favour large dipoles more than r²SCAN's do, so it probably exaggerates differences between layers. The slab's free faces can set its gap. The melt's height is fixed by an assumed volume for each oxide, which the added thickness mostly repeats.", "note": "This is one small glass. Its step scatters from glass to glass by 0.6 to 1.2 V, depending on the layer, so only the mean of many is a prediction. A state's shares are as our DFT code divides it among the atoms, and another division would give other shares.", "caution": "Some of these results are doubtful; see the notes after them.", "zero_of_the_shifts": "The blank only adds HfO₂ to HfO₂, which should shift nothing, yet its vacuum step lies 0.21 ± 0.05 V from that of the stack with no layer, for an unknown cause. So the zero of these shifts is unsure by about that much, and those from the blank were mostly more negative than the measured ones. This layer's mean shift is negative from the blank and positive from the stack with no layer, so the calculation doesn't show which way it moves a threshold.", "threshold_shift_of_all_cells_V": {"mean": -0.063, "standard_error": 0.062, "cells": 128, "mean_from_the_stack_with_no_layer": 0.15}, "r2SCAN": {"vacuum_step_hafnia_less_silica_eV": -0.863, "slab_gap_eV": 4.176, "highest_filled_state_shares": {"O": 0.95, "Si": 0.02, "Hf": 0.01, "Ho": 0.03}, "lowest_empty_state_shares": {"O": 0.49, "Si": 0.01, "Hf": 0.4, "Ho": 0.1}, "threshold_shift_V": 0.35, "largest_force_left_eV_per_angstrom": 0.411, "dopants": {"Ho": {"effective_coordination_number": 4.98, "oxygen_bond_angstrom": 2.223, "share_of_its_oxygens_on_Si": 0.5, "share_of_its_oxygens_on_Hf": 0.6}}, "Si_O_Si_bridges": 43, "oxygens_on_one_Si": 10, "O_O_bonds": 0}, "structure_from_the_learned_potentials": {"cell_angstrom": [10.5, 10.5, 28.0], "elements": "O O O Si O O Si O O Si Si Si O O Si Si O Si O Si O Si Si Si O O Si O Si O O O Si Si O O Si O O Si O O Si O O O O O O O O O O Si O Si Si O O Si O O O O O O O O Si O O O O Hf Hf O O O O O O O O Hf Hf O O Hf O O O Hf O O O O Hf Hf O O O O Hf O Hf O O O Hf O Hf Hf O O O O O Hf Hf Hf O O O Hf Hf O O Hf O Hf O O O Hf O Hf O O O O Hf O Hf O O Ho Ho O O O O Ho Ho O", "tags": "0110111100111100010000100000110111010111101111010000110011100111100010102121122122212112121111111122221112222122121112211221221112222211211222111111111111", "positions_angstrom": [[9.99, 1.163, 5.402], [7.296, 0.247, 11.504], [3.253, 8.906, 14.664], [6.334, 0.602, 7.192], [10.096, 7.942, 9.329], [9.441, 7.829, 11.763], [6.149, 3.664, 11.611], [1.03, 8.186, 13.236], [8.33, 4.993, 7.894], [7.31, 4.896, 9.158], [10.473, 1.472, 9.194], [4.421, 8.602, 9.921], [7.748, 8.726, 10.038], [0.068, 2.505, 10.436], [10.016, 8.405, 7.782], [2.273, 7.023, 7.012], [2.165, 5.665, 6.114], [8.811, 7.544, 10.291], [5.89, 4.426, 8.478], [10.462, 2.546, 6.191], [2.137, 4.033, 8.183], [7.879, 7.685, 5.968], [3.309, 2.177, 12.155], [8.198, 4.75, 6.277], [9.816, 9.944, 7.281], [5.176, 10.099, 6.64], [4.969, 8.501, 6.862], [7.59, 0.715, 6.173], [6.043, 9.767, 12.27], [7.933, 6.184, 10.008], [8.616, 7.689, 7.406], [2.93, 0.886, 11.236], [0.707, 3.743, 11.348], [10.462, 8.981, 12.354], [2.608, 6.528, 8.537], [5.733, 5.212, 11.631], [9.007, 10.452, 5.956], [2.155, 3.278, 11.892], [3.497, 4.949, 10.378], [7.755, 10.321, 9.954], [0.835, 9.725, 11.221], [3.49, 7.952, 6.417], [4.25, 5.868, 11.491], [9.668, 10.204, 13.117], [9.144, 0.656, 9.752], [5.498, 0.274, 13.417], [8.546, 9.016, 5.205], [10.1, 3.778, 12.487], [6.987, 0.029, 8.556], [0.841, 7.789, 7.061], [8.214, 6.169, 5.434], [1.482, 3.083, 5.83], [4.408, 7.28, 10.772], [1.783, 8.118, 14.665], [6.249, 7.796, 6.124], [5.566, 3.624, 7.079], [2.274, 5.156, 9.364], [6.182, 8.385, 13.082], [1.297, 0.572, 9.132], [2.477, 4.132, 6.598], [10.492, 2.224, 7.774], [7.266, 3.653, 10.345], [5.219, 9.66, 10.857], [2.959, 9.237, 9.688], [4.798, 2.726, 11.652], [5.664, 2.043, 7.392], [4.088, 3.887, 6.451], [4.992, 8.235, 8.45], [2.041, 10.355, 10.38], [6.736, 4.058, 6.03], [0.94, 5.003, 10.311], [9.41, 3.754, 5.847], [3.618, 0.438, 20.782], [8.943, 0.554, 18.654], [2.206, 5.695, 21.266], [4.98, 5.513, 18.336], [2.504, 9.367, 19.172], [8.826, 2.196, 22.746], [8.828, 9.192, 22.747], [2.56, 5.681, 19.125], [1.09, 0.446, 20.981], [6.342, 3.947, 20.982], [0.769, 9.196, 22.793], [6.584, 5.822, 17.155], [10.122, 0.445, 22.373], [10.158, 5.88, 18.369], [2.645, 3.736, 17.125], [2.207, 9.195, 21.267], [5.479, 2.261, 15.389], [8.827, 5.697, 22.748], [3.202, 1.755, 13.715], [9.028, 3.895, 18.531], [7.802, 2.172, 19.086], [7.89, 10.461, 16.921], [5.238, 7.518, 16.807], [0.685, 8.985, 15.601], [3.811, 7.377, 18.638], [6.411, 9.134, 17.488], [8.87, 7.44, 20.789], [3.576, 9.193, 22.74], [8.87, 0.44, 20.79], [0.768, 2.196, 22.794], [1.343, 9.445, 17.484], [10.197, 9.071, 18.551], [7.005, 3.323, 15.045], [6.342, 0.448, 20.981], [3.617, 3.942, 20.783], [1.089, 3.945, 20.978], [4.87, 7.445, 22.368], [7.042, 3.257, 12.911], [7.458, 9.196, 21.274], [2.205, 2.196, 21.266], [8.538, 1.958, 14.61], [6.016, 2.195, 22.795], [5.035, 10.427, 16.76], [7.687, 4.041, 16.927], [10.26, 2.218, 19.01], [4.869, 0.444, 22.367], [10.122, 3.944, 22.372], [1.191, 2.266, 17.586], [2.45, 2.16, 19.19], [1.092, 7.444, 20.98], [6.343, 7.447, 20.983], [3.858, 3.826, 18.718], [4.87, 3.945, 22.367], [6.017, 5.695, 22.795], [10.472, 3.755, 17.011], [4.352, 0.68, 14.931], [7.685, 5.674, 19.08], [7.457, 2.196, 21.273], [3.575, 2.193, 22.737], [3.577, 5.696, 22.738], [0.77, 5.694, 22.793], [10.122, 7.444, 22.372], [10.462, 0.663, 17.04], [9.02, 7.416, 18.745], [3.619, 7.441, 20.782], [1.923, 6.587, 15.13], [7.685, 9.245, 19.17], [8.867, 3.944, 20.79], [7.457, 5.696, 21.275], [6.016, 9.197, 22.794], [3.979, 0.473, 18.617], [5.014, 9.121, 18.95], [2.318, 7.655, 17.392], [1.401, 5.582, 16.999], [8.877, 1.999, 12.423], [2.549, 0.62, 17.067], [4.952, 2.199, 18.619], [3.713, 6.081, 12.964], [6.176, 5.305, 15.229], [4.81, 7.181, 14.38], [9.322, 0.025, 15.288], [7.796, 7.5, 17.106]]}, "structure_after_r2SCAN": {"cell_angstrom": [10.5, 10.5, 28.0], "elements": "O O O Si O O Si O O Si Si Si O O Si Si O Si O Si O Si Si Si O O Si O Si O O O Si Si O O Si O O Si O O Si O O O O O O O O O O Si O Si Si O O Si O O O O O O O O Si O O O O Hf Hf O O O O O O O O Hf Hf O O Hf O O O Hf O O O O Hf Hf O O O O Hf O Hf O O O Hf O Hf Hf O O O O O Hf Hf Hf O O O Hf Hf O O Hf O Hf O O O Hf O Hf O O O O Hf O Hf O O Ho Ho O O O O Ho Ho O", "tags": "0110111100111100010000100000110111010111101111010000110011100111100010102121122122212112121111111122221112222122121112211221221112222211211222111111111111", "positions_angstrom": [[9.99, 1.163, 5.402], [7.394, 0.339, 11.382], [3.604, 8.474, 14.288], [6.334, 0.602, 7.192], [10.143, 7.887, 9.299], [9.542, 7.735, 11.722], [6.28, 3.578, 11.42], [1.33, 8.178, 12.854], [8.33, 4.993, 7.894], [7.31, 4.896, 9.158], [10.593, 1.483, 9.173], [4.482, 8.601, 9.942], [7.873, 8.752, 10.01], [0.184, 2.489, 10.442], [10.016, 8.405, 7.782], [2.273, 7.023, 7.012], [2.165, 5.665, 6.114], [8.866, 7.507, 10.269], [5.89, 4.426, 8.478], [10.462, 2.546, 6.191], [2.137, 4.033, 8.183], [7.879, 7.685, 5.968], [3.426, 2.192, 12.105], [8.198, 4.75, 6.277], [9.816, 9.944, 7.281], [5.176, 10.099, 6.64], [4.969, 8.501, 6.862], [7.59, 0.715, 6.173], [6.209, 9.853, 12.167], [7.968, 6.175, 9.999], [8.616, 7.689, 7.406], [2.964, 0.861, 11.277], [0.802, 3.769, 11.343], [10.591, 8.919, 12.169], [2.608, 6.528, 8.537], [5.91, 5.134, 11.223], [9.007, 10.452, 5.956], [2.253, 3.283, 11.863], [3.542, 4.966, 10.35], [7.862, 10.339, 9.875], [0.786, 9.764, 10.977], [3.49, 7.952, 6.417], [4.43, 5.807, 11.416], [9.809, 10.118, 12.953], [9.24, 0.688, 9.687], [5.704, 0.33, 13.341], [8.546, 9.016, 5.205], [10.159, 3.818, 12.43], [6.987, 0.029, 8.556], [0.841, 7.789, 7.061], [8.214, 6.169, 5.434], [1.482, 3.083, 5.83], [4.482, 7.297, 10.835], [2.057, 7.974, 14.293], [6.249, 7.796, 6.124], [5.566, 3.624, 7.079], [2.306, 5.162, 9.356], [6.552, 8.454, 12.857], [1.47, 0.667, 9.057], [2.477, 4.132, 6.598], [10.492, 2.224, 7.774], [7.422, 3.517, 10.181], [5.296, 9.696, 10.815], [3.017, 9.22, 9.71], [4.904, 2.692, 11.508], [5.664, 2.043, 7.392], [4.088, 3.887, 6.451], [4.992, 8.235, 8.45], [2.113, 10.38, 10.325], [6.736, 4.058, 6.03], [0.986, 5.024, 10.307], [9.41, 3.754, 5.847], [4.384, 0.521, 20.4], [9.718, 0.637, 18.309], [2.972, 5.777, 20.884], [5.711, 5.586, 17.979], [3.251, 9.44, 18.726], [9.592, 2.279, 22.364], [9.594, 9.275, 22.365], [3.302, 5.771, 18.747], [1.856, 0.528, 20.599], [7.108, 4.029, 20.6], [1.535, 9.278, 22.411], [7.316, 5.941, 16.825], [10.888, 0.527, 21.991], [10.88, 5.926, 18.081], [3.356, 3.808, 16.758], [2.973, 9.277, 20.885], [5.955, 2.607, 15.27], [9.593, 5.779, 22.366], [3.454, 1.875, 13.685], [9.738, 3.974, 18.179], [8.551, 2.243, 18.703], [8.625, 10.566, 16.608], [5.932, 7.623, 16.488], [1.19, 9.082, 15.231], [4.521, 7.458, 18.236], [7.149, 9.226, 17.156], [9.636, 7.522, 20.407], [4.342, 9.275, 22.358], [9.636, 0.523, 20.408], [1.534, 2.278, 22.412], [2.086, 9.487, 17.018], [10.988, 9.118, 18.152], [7.564, 3.499, 14.772], [7.108, 0.53, 20.599], [4.383, 4.025, 20.401], [1.855, 4.027, 20.596], [5.636, 7.527, 21.986], [7.212, 3.234, 12.702], [8.224, 9.279, 20.892], [2.971, 2.279, 20.884], [8.958, 2.037, 14.304], [6.782, 2.278, 22.413], [5.787, 10.534, 16.444], [8.376, 4.155, 16.587], [11.017, 2.303, 18.681], [5.635, 0.527, 21.985], [10.888, 4.027, 21.99], [1.91, 2.352, 17.233], [3.203, 2.204, 18.803], [1.858, 7.527, 20.598], [7.109, 7.529, 20.601], [4.593, 3.907, 18.332], [5.636, 4.027, 21.985], [6.783, 5.777, 22.413], [11.15, 3.8, 16.672], [4.833, 1.085, 14.924], [8.414, 5.772, 18.712], [8.223, 2.279, 20.891], [4.341, 2.276, 22.355], [4.343, 5.779, 22.356], [1.536, 5.776, 22.411], [10.888, 7.527, 21.99], [11.231, 0.741, 16.713], [9.777, 7.51, 18.369], [4.385, 7.523, 20.4], [1.799, 6.495, 14.827], [8.461, 9.323, 18.804], [9.633, 4.026, 20.408], [8.223, 5.778, 20.893], [6.782, 9.28, 22.412], [4.731, 0.548, 18.278], [5.778, 9.21, 18.622], [3.055, 7.682, 16.927], [2.028, 5.603, 16.691], [9.012, 2.001, 12.138], [3.335, 0.719, 16.584], [5.686, 2.278, 18.252], [4.19, 5.85, 12.973], [6.843, 5.449, 14.916], [5.354, 7.215, 14.14], [9.977, 0.234, 14.995], [8.521, 7.603, 16.756]]}, "notes_on_the_results": {"known_limit": "Where our DFT code holds a lanthanide's 4f shell in the core, it uses pslibrary's PAW files with an added f projector. That projector was set by agreement with VASP, so a repeat in VASP isn't wholly independent. "}, "run_times": ["melt and quench of 2 cells with the learned potential PET-MAD, 64 runs (154 atoms): 1,901 to 5,498 s each on 4 vCPUs (AMD EPYC, Intel Xeon).", "r²SCAN relaxation in our DFT code, 128 runs (154 atoms): 103 to 530 s each on 16 vCPUs (AMD EPYC, Intel Xeon).", "HSE06 single point in our DFT code, 4 runs (154 atoms): 610 to 1,066 s each on 16 vCPUs (AMD EPYC, Intel Xeon)."]}